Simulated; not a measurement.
{"material": "Fd-3m ZrMo₂(110) on P4/mmm TaRu(101)", "family": "joints between two conductors", "design": {"substrate": "TaRu", "film": "ZrMo2", "fit": 1}, "method": "One abrupt interface between two stoichiometric slabs in vacuum, at 0 K, with the film strained to the substrate. Indices are on the axes of each space group's standard setting. Each crystal was relaxed beforehand in r²SCAN+rVV10 in VASP. The learned potential PET-MAD ranked its faces and endings, and with D3 chose the arrangement, and but for magnetic metals and some other magnets set the film's thinning and inner displacements and each slab's far face, which DFT holds as they are. r²SCAN+rVV10 in our DFT code (PAW, 480 eV, dipole correction) relaxed up to 6 Å on each side of the interface, and the same atoms of each slab alone, for up to three pairs of endings. The values are those of the pair with the highest work of separation less the cost of its two cuts, which is the potential's less what the bare slabs gain in DFT.", "check_against_measurements": {"summary": "The works were compared with published values for 30 pairs. The 6 pairs of solid elements, whose values rest on estimated surface energies, were 0.27 J/m² off (root mean square), but the 24 of a metal on a carbide, nitride or boride, mostly measured as liquid drops and then raised by 28% (the median by which the solid metals' calculated surface energies exceed their liquids' measured surface tensions), were 1.3 J/m² too high on average, and their differences hardly beat predicting none (1.15 against 1.26 J/m²). The work functions of 41 faces, nearly all of elements, were 0.31 eV off, and 0.11 eV too low on average. Works between other compounds, and the distance, are unchecked. About a fifth of the library was added after this comparison: most of its magnets, ordered alloys and semimetals, every crystal of over 24 atoms, and those with Pr, Nd or a noble gas.", "properties": {"work of separation": {"bar": "missed, with an error in a change of 1.18 J/m², against a bar of 0.45 and 1.44 for predicting no change", "least_change_taken_as_resolved": "1.45 J/m²"}, "contact potential": {"bar": "missed, with an error in a change of 0.41 eV, against a bar of 0.30 and 0.82 for predicting no change", "least_change_taken_as_resolved": "0.45 eV"}}}, "warnings": ["Nothing tests how far the two crystals would react in time, or whether this interface could be grown. Other faces, endings or oxygen contents can give very different values."], "substrate": {"formula": "TaRu", "space_group": "P4/mmm", "lattice_lengths_A": [3.042, 3.042, 3.378], "face": "(101)", "cells_in_the_ending": 1, "outer_planes_before_relaxing": "TaRu, TaRu at 2.3 Å", "on_the_relaxed_bare_face": "each element's outermost atom lies at a depth of 0.0 Å for Ta and 0.2 Å for Ru", "bare_work_function_eV": 4.66}, "film": {"formula": "ZrMo2", "space_group": "Fd-3m", "lattice_lengths_A": [7.587, 7.587, 7.587], "face": "(110)", "cells_in_the_ending": 1, "outer_planes_before_relaxing": "Zr₂Mo₂, Mo₂ at 1.3 Å, Zr₂Mo₂ at 2.7 Å", "on_the_relaxed_bare_face": "each element's outermost atom lies at a depth of 0.0 Å for Mo and 0.0 Å for Zr", "note": "The lattice lengths are the unstrained crystal's, and the bare levels the strained film's.", "bare_work_function_eV": 3.95}, "fit": "1 cell of ZrMo₂(110) on 3 of TaRu(101), with [1-10] along [1-1-1], in 41.5 Å² and 66 atoms; the film is strained by +3.8% and −1.8% in the plane and −0.6% along its normal", "values": {"work_of_separation_J_per_m2": 4.76, "shortest_distance_across_A": 2.57, "contact_potential_eV": -0.72}, "standard_errors": {}, "definitions": {"work_of_separation_J_per_m2": "The energy to part the interface into two relaxed slabs, with the film still strained.", "shortest_distance_across_A": "The shortest distance between an atom of the substrate and one of the film.", "contact_potential_eV": "The film's work function less the substrate's, on the bare faces that join."}, "search": ["the learned potential PET-MAD, with D3's dispersion, relaxed 32 placings of 3 pairs of endings, and has a work of separation of 5.24 J/m² for this one", "TaRu ends, before relaxing and in one cell of its face, in TaRu, TaRu at 2.3 Å", "ZrMo₂ ends, before relaxing and in one cell of its face, in Zr₂Mo₂, Mo₂ at 1.3 Å, Zr₂Mo₂ at 2.7 Å"], "other_endings": ["in the same DFT with ZrMo₂ ending in Mo₂, Zr₂Mo₂ at 1.3 Å, Mo₂ at 2.7 Å, which ranks 0.17 J/m² behind: contact potential −0.77 eV and work of separation 4.62 J/m², with a bare work function of 3.89 eV for ZrMo₂ and Mo–Ru nearest across (its joined cell's furthest atom, of Ru, moved 0.46 Å)", "in the same DFT with ZrMo₂ ending in Mo, Zr₂Mo₂ at 1.3 Å, Mo₂ at 2.7 Å (the cut goes through a plane of Mo₂, and leaves it partly filled, with Mo), which ranks 0.20 J/m² behind: contact potential −0.54 eV and work of separation 4.57 J/m², with a bare work function of 4.12 eV for ZrMo₂ and Mo–Ta nearest across (its joined cell's furthest atom, of Ta, moved 0.80 Å)"], "bonding": "shortest distance across 2.57 Å (Mo–Ta, the film's atom first); contacts within 1.17 times their covalent radii and 0.7 Å of both atoms' shortest: Mo–Ta 14.5 per nm² at 2.57–3.00 Å, Mo–Ru 9.6 per nm² at 2.79–3.09 Å, Zr–Ru 9.6 per nm² at 2.84–2.94 Å, Zr–Ta 4.8 per nm² at 2.95 Å", "structure": {"cell_A": [[3.042, 4.546, 0.0], [-6.084, 4.546, 0.0], [0.0, 0.0, 38.4]], "symbols": "Ta Ru Ta Ru Ta Ru Ta Ru Ta Ru Ta Ru Ta Ru Ta Ru Ta Ru Ta Ru Ta Ru Ta Ru Ta Ru Ta Ru Ta Ru Ta Ru Ta Ru Ta Ru Mo Mo Zr Zr Mo Mo Mo Mo Zr Zr Mo Mo Mo Mo Zr Zr Mo Mo Mo Mo Zr Zr Mo Mo Mo Mo Zr Zr Mo Mo", "substrate_atoms": 36, "positions_from_the_learned_potential_A": [[-3.04, 7.58, 6.62], [-1.52, 5.32, 6.84], [-3.04, 5.31, 8.88], [-1.52, 7.59, 8.89], [-3.04, 7.53, 11.15], [-1.52, 5.26, 11.15], [-3.02, 5.22, 13.39], [-1.51, 7.5, 13.41], [-3.02, 7.43, 15.63], [-1.52, 5.21, 15.66], [-3.39, 5.2, 18.37], [-1.52, 7.34, 17.81], [0.0, 3.04, 6.62], [-4.56, 5.32, 6.84], [0.0, 0.76, 8.88], [1.52, 3.04, 8.89], [0.0, 2.99, 11.15], [-4.56, 5.26, 11.15], [0.0, 0.68, 13.38], [1.52, 2.95, 13.4], [-0.01, 3.01, 15.64], [-4.54, 5.18, 15.57], [0.01, 0.67, 17.67], [1.53, 2.94, 17.66], [-3.04, 3.04, 6.62], [1.52, 5.32, 6.84], [0.0, 5.31, 8.88], [-1.52, 3.04, 8.89], [-3.04, 2.99, 11.15], [1.52, 5.26, 11.15], [-0.01, 5.23, 13.39], [-1.53, 2.96, 13.42], [-3.04, 2.94, 15.75], [1.5, 5.25, 15.58], [0.38, 5.22, 18.41], [-1.51, 3.09, 17.81], [0.75, 5.28, 31.78], [-3.79, 5.14, 31.77], [-3.04, 8.06, 30.61], [0.01, 2.37, 30.61], [-1.52, 5.21, 30.69], [-3.03, 2.93, 30.71], [-3.82, 5.23, 29.35], [0.79, 5.2, 29.35], [-1.53, 3.51, 28.05], [-1.51, 6.91, 28.05], [0.0, 0.66, 28.01], [1.52, 2.94, 28.01], [0.76, 5.21, 26.71], [-3.8, 5.21, 26.71], [-3.04, 8.06, 25.38], [-0.0, 2.36, 25.38], [-1.52, 5.21, 25.37], [-3.04, 2.94, 25.38], [-3.8, 5.21, 24.07], [0.77, 5.21, 24.06], [-1.52, 3.51, 22.75], [-1.52, 6.92, 22.75], [0.0, 0.66, 22.72], [1.52, 2.94, 22.71], [0.73, 5.21, 21.38], [-3.77, 5.21, 21.38], [-3.03, 8.07, 20.12], [-0.0, 2.35, 20.13], [-1.52, 5.21, 20.11], [-3.04, 2.94, 20.15]], "relaxed_positions_A": [[-3.04, 7.58, 6.62], [-1.52, 5.32, 6.84], [-3.04, 5.31, 8.88], [-1.52, 7.59, 8.89], [-3.04, 7.53, 11.15], [-1.52, 5.26, 11.15], [-3.03, 5.2, 13.4], [-1.51, 7.49, 13.44], [-3.02, 7.42, 15.67], [-1.52, 5.2, 15.59], [-3.45, 5.16, 18.38], [-1.54, 7.28, 17.81], [0.0, 3.04, 6.62], [-4.56, 5.32, 6.84], [0.0, 0.76, 8.88], [1.52, 3.04, 8.89], [0.0, 2.99, 11.15], [-4.56, 5.26, 11.15], [0.0, 0.67, 13.38], [1.52, 2.94, 13.42], [-0.02, 3.0, 15.67], [-4.56, 5.2, 15.55], [0.01, 0.66, 17.72], [1.52, 2.93, 17.67], [-3.04, 3.04, 6.62], [1.52, 5.32, 6.84], [0.0, 5.31, 8.88], [-1.52, 3.04, 8.89], [-3.04, 2.99, 11.15], [1.52, 5.26, 11.15], [-0.01, 5.23, 13.4], [-1.53, 2.93, 13.44], [-3.04, 2.94, 15.8], [1.52, 5.22, 15.56], [0.42, 5.24, 18.4], [-1.5, 3.11, 17.81], [0.76, 5.27, 31.78], [-3.78, 5.13, 31.77], [-3.04, 8.04, 30.61], [0.01, 2.36, 30.61], [-1.52, 5.19, 30.69], [-3.03, 2.92, 30.71], [-3.82, 5.22, 29.35], [0.79, 5.19, 29.35], [-1.52, 3.5, 28.05], [-1.51, 6.9, 28.05], [0.0, 0.65, 28.01], [1.52, 2.93, 28.01], [0.76, 5.2, 26.71], [-3.8, 5.2, 26.71], [-3.04, 8.05, 25.38], [0.0, 2.35, 25.38], [-1.52, 5.2, 25.37], [-3.04, 2.93, 25.38], [-3.8, 5.19, 24.06], [0.76, 5.21, 24.06], [-1.52, 3.5, 22.74], [-1.52, 6.9, 22.74], [0.0, 0.65, 22.73], [1.52, 2.93, 22.7], [0.75, 5.2, 21.37], [-3.79, 5.2, 21.36], [-3.02, 8.03, 20.12], [-0.02, 2.37, 20.12], [-1.52, 5.2, 20.08], [-3.04, 2.93, 20.13]], "largest_force_eV_per_A": 0.028}, "run_times": ["structure search with the learned potential PET-MAD and D3 (66 atoms): 174 s on 16 vCPUs (AMD EPYC).", "r²SCAN+rVV10 relaxation of a slab in our DFT code, 7 runs (30 to 66 atoms): 51 to 400 s each on 16 vCPUs (AMD EPYC).", "r²SCAN+rVV10 single point of a slab in our DFT code, 7 runs (30 to 66 atoms): 21 to 133 s each on 16 vCPUs (AMD EPYC, Intel Xeon)."]}